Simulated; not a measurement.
{"material": "amorphous Al₀.₆B₀.₄O₁.₅ on SiGe", "family": "amorphous insulators on silicon, germanium and other cubic channels", "design": {"channel": "SiGe", "host": "Al", "guest": "B", "share": 0.4, "nitrogen": 0}, "what": "one periodic stack of amorphous Al₀.₆B₀.₄O₁.₅ and SiGe(001), with two interfaces", "formula": "Al36B24Ge44O106Si44", "method": "A stack is periodic, with two abrupt interfaces on SiGe(001), and has no native oxide, interlayer, hydrogen or fixed charge. The insulator has just enough extra anions to take the electrons of the faces' cut bonds. The channel is an unstrained, ordered cell of eight atoms, and not a random alloy. The insulator was melted and quenched between the faces by the learned potential PET-MAD, with every mass set to 25 u, under restraints that keep the channel whole, its back bonds free of anions, the anions apart and the film unpolarised. Then r²SCAN relaxed it for up to about eight steps at one k-point, with the channel's inner planes held, and lined up the two sides by the potentials at their atoms. The insulator's edges are medians over 6 cells of the glass alone, which PET-MAD quenched and r²SCAN relaxed. They are from PBE0 with 1/ε∞ of exact exchange, in one snapshot of PET-MAD's zero-point and 300 K vibrations. The channel's edges are HSE06's at r²SCAN's lattice, with the valence edge raised as spin–orbit coupling raises r²SCAN's. The code is our DFT code, but for the channel's lattice and spin–orbit shift and the glass's ε∞, which are VASP's.", "check_against_measurements": {"summary": "This method failed its check, against internal photoemission from one group on 12 channels and photoemission from seven groups on silicon. Between channels, a change in the insulator's conduction edge over the channel's valence edge was 0.68 eV off (root mean square), where 0.5 was allowed and predicting no change gives 0.70. A change of insulator was 0.69 eV off for electrons, against 0.64, and 0.87 for holes, against 0.92. Without silica, both were about twice as far off as predicting no change. Against internal photoemission, the conduction edges of insulators other than silica lay 0.5 eV too low on silicon, on average, and 0.5 eV too high on germanium. Barriers for holes were 0.7 eV too high on average, and Al₂O₃'s and HfO₂'s on silicon 0.9 to 2.3 eV too high. Nine of the alloy channels weren't compared, SiGe among them. The channel's gap, which the barrier for electrons subtracts, is unchecked, as are the density, the permittivity and the bonds.", "properties": {}}, "caveats": ["The potential feels no long-range field, and it sets where the ions near the interface end up, and so the interface's dipole. Melting eight pairs again in r²SCAN moved their mean barriers by up to 0.7 eV, and the standard errors leave that out.", "A stack has a gap if r²SCAN gives it over 0.3 eV at its one k-point. The others are averaged in, and the mean is unsound if they are the majority.", "By our own rule, a cell is partly crystallised if its cations' strongest Bragg peak is over half a perfect crystal's. Glassy ones have 0.15 to 0.4 of it, and some lie between.", "The hybrid's gaps of these glasses can miss those of real films by about 2 eV either way. Silica's is 9.9 eV against a measured 8.9 (Afanas'ev and Stesmans, 2000)."], "this_stack": {"electron_barrier_ev": 2.881, "hole_barrier_ev": 4.562, "r2scan_gap_at_one_k_point_ev": 0.502}, "mean_of_all_stacks": {"electron_barrier_ev": 2.544, "hole_barrier_ev": 4.9, "percent_with_a_gap": 90.0}, "partly_crystallised": false, "strongest_bragg_peak_of_the_cations": 0.166, "mean_atom_of_the_channel_faces": {"bonds_to_insulator_anions": 1.938, "bonds_to_insulator_cations": 0.0, "bonds_along_the_face": 0.0, "share_with_under_four_bonds": 0.125}, "largest_force_left_ev_angstrom": 0.194, "quench_ps": 14.1, "structure_from_learned_potential": {"lattice_angstrom": [[11.106, 0.0, 0.0], [0.0, 11.106, 0.0], [0.0, 0.0, 32.021]], "sites_fractional": [["Si", 0.0173, 0.0215, 0.4368], ["Ge", 0.2203, 0.2379, 0.4292], ["Si", 0.9858, 0.4836, 0.4311], ["Ge", 0.2907, 0.7821, 0.4377], ["Si", 0.4974, 0.9935, 0.4376], ["Ge", 0.7788, 0.2792, 0.4284], ["Si", 0.5299, 0.5135, 0.4308], ["Ge", 0.7218, 0.7407, 0.435], ["Si", 0.1126, 0.3779, 0.3856], ["Ge", 0.3874, 0.1302, 0.3937], ["Si", 0.1225, 0.8739, 0.3961], ["Ge", 0.3858, 0.6279, 0.3915], ["Si", 0.6286, 0.3804, 0.3865], ["Ge", 0.8843, 0.1232, 0.3897], ["Si", 0.6166, 0.8802, 0.3899], ["Ge", 0.8785, 0.6326, 0.3932], ["Si", 0.0013, 0.2463, 0.3444], ["Ge", 0.2488, 0.0022, 0.3503], ["Si", 0.0064, 0.7512, 0.3494], ["Ge", 0.2496, 0.5049, 0.3481], ["Si", 0.5052, 0.2511, 0.3472], ["Ge", 0.7476, 0.0016, 0.348], ["Si", 0.5031, 0.7518, 0.3462], ["Ge", 0.7535, 0.5089, 0.3464], ["Si", 0.1223, 0.125, 0.3035], ["Ge", 0.3778, 0.375, 0.3035], ["Si", 0.1223, 0.625, 0.3035], ["Ge", 0.3778, 0.875, 0.3035], ["Si", 0.6223, 0.125, 0.3035], ["Ge", 0.8778, 0.375, 0.3035], ["Si", 0.6223, 0.625, 0.3035], ["Ge", 0.8778, 0.875, 0.3035], ["Si", 0.0027, 0.0, 0.2601], ["Ge", 0.2472, 0.25, 0.2601], ["Si", 0.0027, 0.5, 0.2601], ["Ge", 0.2472, 0.75, 0.2601], ["Si", 0.5027, 0.0, 0.2601], ["Ge", 0.7472, 0.25, 0.2601], ["Si", 0.5027, 0.5, 0.2601], ["Ge", 0.7472, 0.75, 0.2601], ["Si", 0.1223, 0.375, 0.2168], ["Ge", 0.3778, 0.125, 0.2168], ["Si", 0.1223, 0.875, 0.2168], ["Ge", 0.3778, 0.625, 0.2168], ["Si", 0.6223, 0.375, 0.2168], ["Ge", 0.8778, 0.125, 0.2168], ["Si", 0.6223, 0.875, 0.2168], ["Ge", 0.8778, 0.625, 0.2168], ["Si", 0.0027, 0.25, 0.1734], ["Ge", 0.2472, 0.0, 0.1734], ["Si", 0.0027, 0.75, 0.1734], ["Ge", 0.2472, 0.5, 0.1734], ["Si", 0.5027, 0.25, 0.1734], ["Ge", 0.7472, 0.0, 0.1734], ["Si", 0.5027, 0.75, 0.1734], ["Ge", 0.7472, 0.5, 0.1734], ["Si", 0.1223, 0.125, 0.1301], ["Ge", 0.3778, 0.375, 0.1301], ["Si", 0.1223, 0.625, 0.1301], ["Ge", 0.3778, 0.875, 0.1301], ["Si", 0.6223, 0.125, 0.1301], ["Ge", 0.8778, 0.375, 0.1301], ["Si", 0.6223, 0.625, 0.1301], ["Ge", 0.8778, 0.875, 0.1301], ["Si", 0.9989, 0.0026, 0.0879], ["Ge", 0.2448, 0.2517, 0.086], ["Si", 0.0038, 0.4981, 0.0873], ["Ge", 0.2473, 0.7498, 0.0876], ["Si", 0.5036, 0.0003, 0.0864], ["Ge", 0.7462, 0.2488, 0.0849], ["Si", 0.5018, 0.4942, 0.0851], ["Ge", 0.7468, 0.7513, 0.0858], ["Si", 0.1224, 0.3797, 0.0426], ["Ge", 0.4038, 0.1502, 0.0431], ["Si", 0.1187, 0.8761, 0.0463], ["Ge", 0.3623, 0.6122, 0.0453], ["Si", 0.6134, 0.3599, 0.0388], ["Ge", 0.8785, 0.1227, 0.0431], ["Si", 0.6187, 0.8736, 0.0418], ["Ge", 0.8838, 0.6244, 0.0452], ["Si", 0.0169, 0.2358, 0.0016], ["Ge", 0.2282, 0.0436, 0.0174], ["Si", 0.0181, 0.7351, 0.0023], ["Ge", 0.2301, 0.5146, 0.9908], ["Si", 0.5709, 0.2386, 0.9761], ["Ge", 0.7468, 0.0029, 0.9969], ["Si", 0.5073, 0.7189, 0.007], ["Ge", 0.7329, 0.5168, 0.0029], ["O", 0.8765, 0.4854, 0.6232], ["O", 0.6519, 0.7323, 0.6969], ["O", 0.1969, 0.4816, 0.7094], ["O", 0.6309, 0.455, 0.6634], ["Al", 0.4083, 0.1822, 0.909], ["Al", 0.151, 0.3267, 0.611], ["O", 0.1804, 0.8607, 0.6485], ["B", 0.9838, 0.6016, 0.8952], ["Al", 0.3925, 0.2071, 0.6536], ["O", 0.1352, 0.1057, 0.4377], ["O", 0.0169, 0.203, 0.511], ["O", 0.124, 0.1369, 0.989], ["O", 0.6297, 0.1089, 0.9864], ["O", 0.5164, 0.6552, 0.8153], ["B", 0.4883, 0.9258, 0.9037], ["Al", 0.5431, 0.2789, 0.5639], ["B", 0.5047, 0.7692, 0.7965], ["O", 0.5793, 0.6804, 0.629], ["O", 0.6801, 0.3689, 0.8227], ["O", 0.9653, 0.8585, 0.6782], ["B", 0.6691, 0.5746, 0.9184], ["Al", 0.5442, 0.4071, 0.7065], ["Al", 0.9876, 0.7584, 0.7202], ["B", 0.4367, 0.4915, 0.5097], ["Al", 0.2537, 0.7702, 0.6915], ["Al", 0.1795, 0.5884, 0.5008], ["Al", 0.3991, 0.7264, 0.5317], ["Al", 0.159, 0.6551, 0.7817], ["Al", 0.9134, 0.1637, 0.6434], ["O", 0.2966, 0.5633, 0.771], ["B", 0.0954, 0.9521, 0.7871], ["Al", 0.8313, 0.3023, 0.8259], ["O", 0.8724, 0.6326, 0.8815], ["O", 0.0854, 0.6712, 0.8904], ["O", 0.4478, 0.1902, 0.6002], ["Al", 0.7607, 0.3896, 0.6312], ["O", 0.0026, 0.8826, 0.7693], ["Al", 0.4944, 0.1312, 0.8306], ["O", 0.2974, 0.4836, 0.509], ["O", 0.7815, 0.9389, 0.7026], ["O", 0.842, 0.1689, 0.8011], ["O", 0.9801, 0.3556, 0.7241], ["O", 0.3541, 0.8509, 0.7222], ["B", 0.5574, 0.4481, 0.627], ["O", 0.9639, 0.6123, 0.6926], ["O", 0.9529, 0.1425, 0.7004], ["B", 0.9157, 0.8926, 0.9376], ["O", 0.6183, 0.0449, 0.8248], ["B", 0.8704, 0.9318, 0.6718], ["Al", 0.5348, 0.1642, 0.7385], ["O", 0.6154, 0.4023, 0.7532], ["Al", 0.9113, 0.627, 0.6398], ["B", 0.9658, 0.2472, 0.7139], ["O", 0.5141, 0.2422, 0.8728], ["O", 0.964, 0.0096, 0.4842], ["Al", 0.0709, 0.8323, 0.8632], ["O", 0.2986, 0.0349, 0.5816], ["B", 0.8439, 0.682, 0.8429], ["O", 0.0905, 0.9834, 0.8293], ["B", 0.3697, 0.1264, 0.5701], ["O", 0.5052, 0.8368, 0.5375], ["O", 0.4362, 0.0316, 0.8953], ["O", 0.7313, 0.8019, 0.4844], ["B", 0.03, 0.479, 0.8065], ["Al", 0.6315, 0.5381, 0.8308], ["O", 0.6441, 0.3081, 0.9413], ["O", 0.6825, 0.0961, 0.7384], ["B", 0.5377, 0.77, 0.9266], ["Al", 0.9473, 0.3374, 0.9108], ["O", 0.256, 0.1713, 0.888], ["O", 0.3998, 0.4726, 0.7115], ["O", 0.4517, 0.8117, 0.8882], ["Al", 0.7418, 0.0546, 0.7934], ["O", 0.3413, 0.064, 0.6664], ["O", 0.9478, 0.2979, 0.9636], ["O", 0.455, 0.3883, 0.5398], ["O", 0.7889, 0.7219, 0.6401], ["O", 0.1728, 0.3021, 0.5547], ["O", 0.7891, 0.9064, 0.7849], ["O", 0.6202, 0.1739, 0.5355], ["O", 0.4321, 0.2242, 0.9601], ["B", 0.121, 0.2562, 0.5177], ["Al", 0.3425, 0.9534, 0.7716], ["O", 0.0805, 0.5468, 0.4616], ["B", 0.9613, 0.0915, 0.5175], ["B", 0.6379, 0.1509, 0.4949], ["O", 0.8877, 0.3864, 0.449], ["O", 0.5816, 0.813, 0.7695], ["Al", 0.3017, 0.4779, 0.6564], ["O", 0.1443, 0.7237, 0.7297], ["Al", 0.1786, 0.5268, 0.881], ["B", 0.5743, 0.3574, 0.792], ["O", 0.3153, 0.6464, 0.6629], ["O", 0.1204, 0.6413, 0.9892], ["O", 0.1889, 0.9781, 0.763], ["O", 0.0626, 0.2573, 0.8865], ["O", 0.2399, 0.3834, 0.8946], ["O", 0.4593, 0.7332, 0.9599], ["Al", 0.2325, 0.033, 0.8563], ["O", 0.1304, 0.5041, 0.8288], ["O", 0.9416, 0.8001, 0.9666], ["B", 0.6732, 0.7125, 0.6552], ["O", 0.0586, 0.6977, 0.6249], ["O", 0.2733, 0.7226, 0.4906], ["O", 0.4931, 0.4405, 0.8149], ["O", 0.4824, 0.6005, 0.52], ["O", 0.1818, 0.4853, 0.6173], ["Al", 0.7155, 0.7982, 0.7414], ["O", 0.2756, 0.3107, 0.6483], ["O", 0.3234, 0.6992, 0.5822], ["O", 0.4406, 0.4688, 0.627], ["O", 0.6215, 0.6299, 0.0097], ["O", 0.7855, 0.2469, 0.6465], ["Al", 0.3905, 0.5545, 0.8178], ["O", 0.8142, 0.3092, 0.8818], ["O", 0.3159, 0.6092, 0.8623], ["O", 0.0274, 0.8921, 0.5962], ["O", 0.9195, 0.7735, 0.8278], ["O", 0.0134, 0.4871, 0.9075], ["O", 0.7569, 0.8721, 0.5675], ["B", 0.0731, 0.8248, 0.6263], ["Al", 0.0389, 0.5001, 0.7182], ["B", 0.2991, 0.5041, 0.7324], ["O", 0.4122, 0.8624, 0.6436], ["O", 0.0383, 0.234, 0.6252], ["O", 0.8288, 0.975, 0.9501], ["Al", 0.4272, 0.7115, 0.6268], ["O", 0.5747, 0.0582, 0.4742], ["O", 0.9104, 0.0695, 0.5537], ["Al", 0.3149, 0.3272, 0.5241], ["Al", 0.3165, 0.7771, 0.8561], ["O", 0.3502, 0.0594, 0.8193], ["B", 0.6838, 0.0196, 0.7042], ["O", 0.9391, 0.4082, 0.8142], ["O", 0.3702, 0.1778, 0.5323], ["Al", 0.8823, 0.9425, 0.5837], ["O", 0.7244, 0.2163, 0.4749], ["O", 0.0355, 0.553, 0.77], ["O", 0.7511, 0.6365, 0.8216], ["O", 0.6317, 0.4975, 0.8858], ["O", 0.4966, 0.2557, 0.6941], ["O", 0.2042, 0.2803, 0.4852], ["Al", 0.2948, 0.9595, 0.628], ["O", 0.5897, 0.0069, 0.6793], ["O", 0.6292, 0.6115, 0.4442], ["O", 0.5195, 0.2393, 0.7871], ["O", 0.7456, 0.5261, 0.9476], ["O", 0.2247, 0.889, 0.8808], ["B", 0.1807, 0.2769, 0.8897], ["O", 0.4414, 0.0424, 0.7415], ["O", 0.1726, 0.7568, 0.8215], ["O", 0.6251, 0.3853, 0.5969], ["O", 0.5751, 0.8964, 0.9318], ["B", 0.8916, 0.8316, 0.7865], ["Al", 0.1733, 0.6262, 0.5914], ["Al", 0.4429, 0.9542, 0.6919], ["O", 0.9729, 0.8965, 0.9013], ["O", 0.3961, 0.8974, 0.4533], ["Al", 0.6573, 0.8331, 0.5308], ["O", 0.8619, 0.7391, 0.7536], ["O", 0.1031, 0.6174, 0.545], ["O", 0.3947, 0.8243, 0.8063], ["Al", 0.6508, 0.3311, 0.8875], ["O", 0.8643, 0.0082, 0.6374], ["O", 0.6307, 0.6892, 0.9166], ["O", 0.4737, 0.4388, 0.4688]]}, "structure_after_r2scan": {"lattice_angstrom": [[11.106, 0.0, 0.0], [0.0, 11.106, 0.0], [0.0, 0.0, 32.021]], "sites_fractional": [["Si", 0.0174, 0.0226, 0.4357], ["Ge", 0.215, 0.2376, 0.4277], ["Si", 0.9851, 0.4854, 0.4288], ["Ge", 0.2907, 0.7846, 0.4367], ["Si", 0.4951, 0.9957, 0.4351], ["Ge", 0.7794, 0.2819, 0.4274], ["Si", 0.5329, 0.5133, 0.4296], ["Ge", 0.7199, 0.7425, 0.4332], ["Si", 0.1117, 0.3776, 0.3844], ["Ge", 0.3847, 0.1346, 0.3934], ["Si", 0.1216, 0.8729, 0.3962], ["Ge", 0.3846, 0.6282, 0.3925], ["Si", 0.6293, 0.3797, 0.3857], ["Ge", 0.8831, 0.1245, 0.3898], ["Si", 0.6151, 0.8804, 0.389], ["Ge", 0.8774, 0.636, 0.3928], ["Si", 0.0, 0.2456, 0.3438], ["Ge", 0.2479, 0.0021, 0.3501], ["Si", 0.0062, 0.7514, 0.3485], ["Ge", 0.2506, 0.5049, 0.3476], ["Si", 0.5049, 0.2515, 0.3464], ["Ge", 0.7473, 0.0013, 0.3473], ["Si", 0.5017, 0.7505, 0.3459], ["Ge", 0.754, 0.5093, 0.3459], ["Si", 0.1223, 0.125, 0.3035], ["Ge", 0.3778, 0.375, 0.3035], ["Si", 0.1223, 0.625, 0.3035], ["Ge", 0.3778, 0.875, 0.3035], ["Si", 0.6223, 0.125, 0.3035], ["Ge", 0.8778, 0.375, 0.3035], ["Si", 0.6223, 0.625, 0.3035], ["Ge", 0.8778, 0.875, 0.3035], ["Si", 0.0027, 0.0, 0.2601], ["Ge", 0.2472, 0.25, 0.2601], ["Si", 0.0027, 0.5, 0.2601], ["Ge", 0.2472, 0.75, 0.2601], ["Si", 0.5027, 0.0, 0.2601], ["Ge", 0.7472, 0.25, 0.2601], ["Si", 0.5027, 0.5, 0.2601], ["Ge", 0.7472, 0.75, 0.2601], ["Si", 0.1223, 0.375, 0.2168], ["Ge", 0.3778, 0.125, 0.2168], ["Si", 0.1223, 0.875, 0.2168], ["Ge", 0.3778, 0.625, 0.2168], ["Si", 0.6223, 0.375, 0.2168], ["Ge", 0.8778, 0.125, 0.2168], ["Si", 0.6223, 0.875, 0.2168], ["Ge", 0.8778, 0.625, 0.2168], ["Si", 0.0027, 0.25, 0.1734], ["Ge", 0.2472, 0.0, 0.1734], ["Si", 0.0027, 0.75, 0.1734], ["Ge", 0.2472, 0.5, 0.1734], ["Si", 0.5027, 0.25, 0.1734], ["Ge", 0.7472, 0.0, 0.1734], ["Si", 0.5027, 0.75, 0.1734], ["Ge", 0.7472, 0.5, 0.1734], ["Si", 0.1223, 0.125, 0.1301], ["Ge", 0.3778, 0.375, 0.1301], ["Si", 0.1223, 0.625, 0.1301], ["Ge", 0.3778, 0.875, 0.1301], ["Si", 0.6223, 0.125, 0.1301], ["Ge", 0.8778, 0.375, 0.1301], ["Si", 0.6223, 0.625, 0.1301], ["Ge", 0.8778, 0.875, 0.1301], ["Si", 0.9985, 0.0028, 0.0875], ["Ge", 0.2456, 0.2489, 0.0867], ["Si", 0.9976, 0.5052, 0.0878], ["Ge", 0.2407, 0.7563, 0.0884], ["Si", 0.5016, 0.0024, 0.0858], ["Ge", 0.7462, 0.2493, 0.0848], ["Si", 0.5048, 0.4912, 0.0848], ["Ge", 0.7462, 0.7523, 0.0859], ["Si", 0.1096, 0.3696, 0.0457], ["Ge", 0.4089, 0.1573, 0.0422], ["Si", 0.1204, 0.8815, 0.0441], ["Ge", 0.3792, 0.6307, 0.0477], ["Si", 0.6186, 0.36, 0.0368], ["Ge", 0.8793, 0.1241, 0.0422], ["Si", 0.6228, 0.8789, 0.0415], ["Ge", 0.8831, 0.6308, 0.043], ["Si", 0.0153, 0.2333, 0.9993], ["Ge", 0.2321, 0.0531, 0.0184], ["Si", 0.0216, 0.739, 0.0014], ["Ge", 0.2136, 0.5335, 0.016], ["Si", 0.5806, 0.2424, 0.9744], ["Ge", 0.7503, 0.0041, 0.9964], ["Si", 0.5183, 0.729, 0.0045], ["Ge", 0.7362, 0.5182, 0.0011], ["O", 0.8823, 0.4787, 0.6208], ["O", 0.6588, 0.7222, 0.6957], ["O", 0.2031, 0.4788, 0.7084], ["O", 0.6364, 0.4512, 0.661], ["Al", 0.417, 0.1866, 0.9072], ["Al", 0.1501, 0.3256, 0.6102], ["O", 0.181, 0.857, 0.6458], ["B", 0.9881, 0.6061, 0.8937], ["Al", 0.3931, 0.2053, 0.6512], ["O", 0.1394, 0.1012, 0.4382], ["O", 0.0114, 0.2055, 0.5112], ["O", 0.128, 0.1422, 0.9879], ["O", 0.6341, 0.1088, 0.9831], ["O", 0.5239, 0.6598, 0.8139], ["B", 0.4954, 0.9293, 0.9004], ["Al", 0.5418, 0.2804, 0.5618], ["B", 0.5103, 0.7725, 0.794], ["O", 0.5794, 0.6757, 0.628], ["O", 0.6862, 0.3684, 0.8203], ["O", 0.965, 0.8546, 0.6767], ["B", 0.6735, 0.5765, 0.9164], ["Al", 0.5484, 0.4044, 0.704], ["Al", 0.992, 0.7538, 0.7178], ["B", 0.4378, 0.4892, 0.5071], ["Al", 0.2563, 0.7687, 0.6897], ["Al", 0.1813, 0.5867, 0.4976], ["Al", 0.3985, 0.7248, 0.5301], ["Al", 0.1614, 0.6531, 0.7809], ["Al", 0.913, 0.1592, 0.641], ["O", 0.3012, 0.5645, 0.7697], ["B", 0.0988, 0.955, 0.7845], ["Al", 0.8365, 0.3005, 0.823], ["O", 0.8768, 0.637, 0.8799], ["O", 0.0899, 0.6757, 0.8885], ["O", 0.4452, 0.1907, 0.5973], ["Al", 0.7635, 0.3857, 0.6279], ["O", 0.0069, 0.8847, 0.767], ["Al", 0.4986, 0.1295, 0.83], ["O", 0.2998, 0.4813, 0.5029], ["O", 0.78, 0.9335, 0.7006], ["O", 0.8448, 0.1686, 0.7972], ["O", 0.9866, 0.351, 0.7207], ["O", 0.3551, 0.8521, 0.7201], ["B", 0.5607, 0.4467, 0.6252], ["O", 0.9698, 0.6085, 0.6898], ["O", 0.9486, 0.1386, 0.6983], ["B", 0.9216, 0.8911, 0.9357], ["O", 0.6219, 0.0438, 0.8221], ["B", 0.8707, 0.9276, 0.6703], ["Al", 0.5369, 0.1667, 0.7371], ["O", 0.6236, 0.3894, 0.7497], ["Al", 0.9153, 0.6211, 0.6373], ["B", 0.9669, 0.2421, 0.7122], ["O", 0.5217, 0.2461, 0.8707], ["O", 0.9609, 0.0127, 0.4829], ["Al", 0.0739, 0.8368, 0.8609], ["O", 0.2996, 0.0317, 0.579], ["B", 0.8499, 0.6842, 0.8409], ["O", 0.0936, 0.9876, 0.8268], ["B", 0.3674, 0.1257, 0.5669], ["O", 0.505, 0.834, 0.5373], ["O", 0.447, 0.0373, 0.8914], ["O", 0.7281, 0.8038, 0.483], ["B", 0.0324, 0.4802, 0.8036], ["Al", 0.6388, 0.5395, 0.8287], ["O", 0.6557, 0.3089, 0.939], ["O", 0.6824, 0.0935, 0.7357], ["B", 0.5414, 0.7738, 0.9241], ["Al", 0.9536, 0.34, 0.9082], ["O", 0.2642, 0.1779, 0.8856], ["O", 0.4062, 0.4723, 0.711], ["O", 0.4541, 0.816, 0.8856], ["Al", 0.7449, 0.0533, 0.7907], ["O", 0.3416, 0.0621, 0.6634], ["O", 0.9532, 0.2982, 0.9605], ["O", 0.4496, 0.389, 0.5393], ["O", 0.7904, 0.7118, 0.6375], ["O", 0.1701, 0.3049, 0.5536], ["O", 0.7937, 0.9058, 0.7828], ["O", 0.6156, 0.1742, 0.5332], ["O", 0.4416, 0.2307, 0.9577], ["B", 0.1159, 0.259, 0.5168], ["Al", 0.345, 0.9558, 0.7689], ["O", 0.0808, 0.5502, 0.4586], ["B", 0.9569, 0.0932, 0.5165], ["B", 0.6378, 0.1534, 0.4926], ["O", 0.8872, 0.3898, 0.4479], ["O", 0.5857, 0.8148, 0.7662], ["Al", 0.3038, 0.4748, 0.6555], ["O", 0.1479, 0.7216, 0.7282], ["Al", 0.182, 0.5329, 0.878], ["B", 0.5811, 0.355, 0.7897], ["O", 0.3178, 0.6439, 0.6617], ["O", 0.1237, 0.6374, 0.9874], ["O", 0.1918, 0.9828, 0.7603], ["O", 0.0704, 0.2619, 0.8836], ["O", 0.2444, 0.3915, 0.893], ["O", 0.4632, 0.7417, 0.9582], ["Al", 0.2348, 0.0385, 0.8538], ["O", 0.1307, 0.514, 0.8261], ["O", 0.9526, 0.7931, 0.962], ["B", 0.676, 0.7044, 0.6537], ["O", 0.0592, 0.6951, 0.6212], ["O", 0.2734, 0.7233, 0.4899], ["O", 0.5021, 0.4457, 0.8104], ["O", 0.4813, 0.5995, 0.5178], ["O", 0.1818, 0.4838, 0.6174], ["Al", 0.7208, 0.7963, 0.7389], ["O", 0.2758, 0.3087, 0.6471], ["O", 0.3236, 0.6946, 0.5808], ["O", 0.4433, 0.465, 0.6265], ["O", 0.6181, 0.6255, 0.0061], ["O", 0.785, 0.2422, 0.6428], ["Al", 0.3987, 0.5585, 0.8156], ["O", 0.8217, 0.3093, 0.8787], ["O", 0.3201, 0.6134, 0.8593], ["O", 0.0275, 0.8908, 0.5937], ["O", 0.9258, 0.7749, 0.8256], ["O", 0.0178, 0.4907, 0.9052], ["O", 0.7572, 0.8659, 0.5668], ["B", 0.0758, 0.8214, 0.6227], ["Al", 0.0441, 0.4959, 0.7155], ["B", 0.3052, 0.5038, 0.7314], ["O", 0.4122, 0.8595, 0.6417], ["O", 0.0399, 0.2295, 0.6244], ["O", 0.8356, 0.9711, 0.9504], ["Al", 0.428, 0.7087, 0.6252], ["O", 0.5758, 0.0631, 0.4704], ["O", 0.9054, 0.0691, 0.5528], ["Al", 0.3108, 0.3277, 0.5219], ["Al", 0.3193, 0.7823, 0.8532], ["O", 0.3527, 0.0614, 0.8168], ["B", 0.6828, 0.0161, 0.7017], ["O", 0.9475, 0.4028, 0.8113], ["O", 0.3638, 0.1773, 0.5293], ["Al", 0.8811, 0.9402, 0.5819], ["O", 0.7277, 0.2189, 0.4745], ["O", 0.037, 0.5517, 0.7669], ["O", 0.7592, 0.636, 0.8191], ["O", 0.6383, 0.4982, 0.8835], ["O", 0.4971, 0.2538, 0.6915], ["O", 0.1966, 0.2825, 0.4839], ["Al", 0.296, 0.9566, 0.6252], ["O", 0.5906, 0.0023, 0.6763], ["O", 0.6339, 0.6096, 0.4427], ["O", 0.5211, 0.2385, 0.7864], ["O", 0.7518, 0.5314, 0.9455], ["O", 0.2286, 0.8947, 0.8784], ["B", 0.1881, 0.283, 0.8877], ["O", 0.443, 0.0446, 0.7386], ["O", 0.1767, 0.7613, 0.8191], ["O", 0.627, 0.3865, 0.594], ["O", 0.5826, 0.899, 0.9279], ["B", 0.897, 0.8324, 0.784], ["Al", 0.175, 0.6206, 0.5892], ["Al", 0.4432, 0.9548, 0.6895], ["O", 0.9753, 0.9007, 0.8987], ["O", 0.3949, 0.9004, 0.4526], ["Al", 0.6566, 0.8303, 0.5298], ["O", 0.8678, 0.7385, 0.7517], ["O", 0.1074, 0.6042, 0.5429], ["O", 0.3998, 0.8273, 0.8036], ["Al", 0.6588, 0.3325, 0.8854], ["O", 0.8637, 0.0037, 0.6359], ["O", 0.6304, 0.6894, 0.914], ["O", 0.4846, 0.4348, 0.4683]]}, "definitions": "The barrier for holes is the channel's valence edge less the insulator's, and that for electrons is the insulator's conduction edge less the channel's. By our own rule, the glass's valence edge passes over one filled level for every 20 anions, which in oxides usually puts it 0.2 to 0.7 eV under the highest, and with nitrogen can put it further. Its conduction edge passes over up to as many empty levels that are spread over fewer than ten atoms.", "run_times": ["r²SCAN and HSE06 on the channel's crystal in our DFT code (8 atoms): 40 s on 16 vCPUs (AMD EPYC).", "melt, quench and vibrations of the glass with PET-MAD, 6 runs (125 atoms): 1,230 to 2,895 s each on 4 vCPUs (AMD EPYC, Intel Xeon).", "r²SCAN relaxation of the glass in our DFT code, 6 runs (125 atoms): 151 to 278 s each on 16 vCPUs (AMD EPYC).", "levels of the glass in our DFT code, once with HSE06 and twice with dielectric-dependent PBE0, 6 runs (125 atoms): 172 to 465 s each on 16 vCPUs (AMD EPYC, Intel Xeon).", "melt and quench of the insulator on the channel with PET-MAD, 10 runs (254 atoms): 1,267 to 2,051 s each on 16 vCPUs (AMD EPYC).", "r²SCAN relaxation of the stack in our DFT code, 10 runs (254 atoms): 159 to 677 s each on 16 vCPUs (AMD EPYC, Intel Xeon)."]}